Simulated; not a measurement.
{"formula": "SrScSi4", "space_group": "Pbam", "property": "optical response and colour of a metal", "method": {"name": "r²SCAN", "program": "dft", "known_error": "In our tests on 21 metals, its reflectance near 633 nm missed the measured one by 4 percentage points in the median, but by 19 to 28 in copper, TiN and AuAl₂, and in an earlier test by 38 in VN."}, "notes": ["The spectrum is that of independent particles, without local fields or spin–orbit coupling. The free electrons' damping isn't calculated, but taken as 0.1 eV. The transitions between bands are smeared by 0.1 eV, and their lifetimes, which would smooth peaks and dips, are left out.", "A reflectance is a flat surface's at normal incidence, and the colour is that of its mirror reflection in daylight. They and ε are means over polarisations. The film is free-standing and has that mean ε, and the sunlight is AM1.5G. The sphere is far smaller than the wavelength, and a value for a range is a mean over photon energy.", "The lowest plasmon is taken as the first energy at which ε₁ rises through zero with an ε₂ under 2, or under 5 if that zero is sharp. The strongest peak of energy loss can lie far higher. Over 8 eV ε₁ often grazes zero, so the plasmon can be many eV wide, and another zero could have counted. Its energy hasn't been tested against measurement."], "values": {"unscreened_plasma_energy_of_free_electrons_eV": 2.95, "least_unscreened_plasma_energy_over_polarisations_eV": 2.28, "polarisation_of_plasmon_and_onset": "along a", "lowest_plasmon_eV": 14.85, "interband_onset_eV": null, "reflectance_percent": {"450 nm": 49, "550 nm": 51, "633 nm": 55, "650 nm": 57}, "permittivity_at_633_nm": {"ε1": -4.8, "ε2": 14}, "interband_ε2": {"0.5 eV": 113, "0.75 eV": 63, "1 eV": 43, "1.25 eV": 27, "1.5 eV": 21, "2 eV": 14, "3 eV": 10, "5 eV": 8.7}, "plasmonic_quality_−ε1/ε2_at_633_nm": 0.33, "colour_CIELAB": {"L*": 77, "a*": 3, "b*": 3, "C*": 4}, "sunlight_absorbed_by_an_opaque_piece_percent": 39, "daylight_through_a_10_nm_film_percent": 31, "width_of_hyperbolic_range_eV": 0.0, "absorption_of_a_small_sphere_in_water_um2_per_um3": {"400 to 700 nm": 20, "700 to 1350 nm": 5.4}, "mean_interband_ε2_from_800_to_2500_nm": 48}, "structure": {"cell": {"a": 7.782, "b": 15.262, "c": 4.087}, "sites": [["Sr", "4g", 0.1209, 0.1524, 0], ["Sc", "4g", 0.1277, 0.4134, 0], ["Si", "4h", 0.0286, 0.6927, 0.5], ["Si", "4h", 0.128, 0.9558, 0.5], ["Si", "4h", 0.1234, 0.5454, 0.5], ["Si", "4h", 0.2263, 0.8076, 0.5]], "relaxed_in": "r²SCAN", "starting_structure": "a calculated one from the Alexandria database"}, "ground_state": {"method": "r²SCAN", "program": "dft", "energy_above_hull_meV_per_atom": 103, "magnetic_order": "none"}, "notes_on_the_results": {"notes": ["The free electrons' plasma energy is 2.95 eV (3.4 along a, 3.0 along b and 2.3 along c). The plasmon is given for light polarised along a, where the crystal conducts best. That polarisation's ε₁ first rises through zero at 3.21 eV, but with an ε₂ of 11 that is too damped to count as a plasmon. The lowest zero that is sharp, or has little loss, is the plasmon at 14.85 eV.", "Up to 8 eV, the mean ε₂ of the transitions between bands has a local peak of 12 at 3.7 eV. For light polarised along a, the ε₂ of the transitions between bands is already over 1 at 0.3 eV, the lowest energy that is looked at, so no onset is given. A clear window, in which it stays under 1 just above the plasmon, is looked for only where the plasmon lies under 5 eV.", "At 633 nm, by axis, ε is −8.1 + 16i along a, −5.1 + 16i along b and −1.1 + 12i along c. Depending on the polarisation, it reflects 62% along a, 57% along b and 47% along c, a contrast of 15 points.", "Between 0.5 and 5 eV, a small sphere of it in water absorbs with its most prominent peak at 3.12 eV, where its cross-section for each volume is 30 μm² per μm³ and ε is 0.97 + 6.2i for the polarisation that absorbs most. By 5 eV that cross-section has risen further, to 57. The sphere's plasmon needs ε₁ near −3.5 and a small ε₂.", "From 3.35 eV to 5.55 eV, ε₁ is negative for one polarisation and positive for another, and that is the widest of several such stretches. But to count as hyperbolic it has to be larger in size than ε₂ in both, and no such range is 0.05 eV wide. Within that stretch it comes nearest at 4.43 eV, where ε is −5.5 + 10i along a, −5.5 + 11i along b and 4.3 + 8.0i along c."]}, "run_times": {"this_property": ["r²SCAN single point with independent-particle optics (24 atoms, 128 k-points, 64-point k-mesh for the optics, 255 bands, k·p interpolation between the k-points): 50 s on 16 vCPUs (AMD EPYC)."]}}